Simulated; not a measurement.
{"formula": "FeSb2O4", "space_group": "P4_2/mbc", "property": "relaxed structure and ground state", "method": {"name": "r²SCAN0", "program": "dft", "in_general": "The crystal is relaxed with density functional theory in a plane-wave PAW code, using r²SCAN0, a hybrid of r²SCAN with a quarter of exact exchange, with spin. DFT starts from a learned potential's guess (PET-MAD or PET-OMat) where that lies near the starting structure, and from the starting structure too where the guess goes far. A few collinear magnetic orders are tried wherever a moment survives, and the relaxation keeps the starting symmetry unless such an order lowers it. All this is at 0 K, for perfectly ordered crystals, without zero-point energy, spin–orbit coupling, a Hubbard U or long-range dispersion forces. Here r²SCAN relaxes each crystal first and searches its magnetic orders. r²SCAN0 then relaxes it again on a coarser k-mesh, and its energy is corrected to the usual mesh by the change that r²SCAN shows between the two. In HSE06, where we tested it, that leaves an error of about 2 meV per atom in an insulator, and up to 20 in a metal. Where both functionals give a crystal no moments and a gap of over 0.15 eV, and r²SCAN shows that the coarser mesh displaces its structure, that is corrected in the same way."}, "structure": {"cell": {"a": 8.645, "c": 5.859}, "sites": [["Fe", "4d", 0, 0.5, 0.25], ["Sb", "8h", 0.1665, 0.1766, 0], ["O", "8g", 0.18, 0.68, 0.25], ["O", "8h", 0.1393, 0.3974, 0]], "relaxed_in": "r²SCAN0", "starting_structure": "a measured one from the Crystallography Open Database", "before_relaxation": {"space_group": "P4_2/mbc", "cell": {"a": 8.59, "c": 5.913}, "sites": [["Fe", "4d", 0, 0.5, 0.25], ["Sb", "8h", 0.1659, 0.1764, 0], ["O", "8g", 0.1794, 0.6794, 0.25], ["O", "8h", 0.1412, 0.3982, 0]]}}, "values": {"volume_Å3_per_atom": 15.64, "density_g_per_cm3": 5.51, "formation_energy_eV_per_atom": -1.54, "band_gap_eV": 2.91, "least_direct_gap_eV": 2.91, "magnetic_order": "antiferromagnetic", "net_spin_moment_μB_per_formula_unit": 0.0, "largest_atomic_spin_moment_μB": 3.5}, "measured": ["Measured at an unlisted temperature: a = 8.590 Å and c = 5.913 Å (Tschermaks Mineralogische und Petrographische Mitteilungen 22, 236, 1975; COD 9009583). The relaxed volume is 0.4% larger. In the measured cell, the relaxed fractional coordinates put every atom within 0.02 Å of its measured place."], "notes_on_the_results": {"notes": ["Relaxed FeSb₂O₄: space group P4_2/mbc, 28 atoms in the primitive cell, 15.64 Å³ per atom, 5.51 g/cm³", "Neighbours: Fe has 6 O (4 at 2.09 and 2 at 2.20 Å) [FeO₆ octahedron, angles 84 to 96°]. Sb has 3 O (1 at 1.92 and 2 at 1.98 Å) [SbO₃ trigonal pyramid]. O1 has 2 Sb at 1.98 Å (125° apart) and 1 Fe at 2.20 Å. O2 has 1 Sb at 1.92 Å and 2 Fe at 2.09 Å. The shortest Fe–Fe distance is 2.93 Å, Fe–Sb 3.47 Å and Sb–Sb 3.50 Å.", "Formation energy: −1.540 eV per atom, from ferromagnetic bcc Fe (space group Im-3m), rhombohedral Sb (space group R-3m) and O₂ molecules.", "Magnetism: antiferromagnetic, with no net moment. Spins are opposed in all of the Fe–Fe pairs at 2.93 Å. The spins form alternating (001) layers, 2.9 Å apart. The moments within atomic spheres, whose radii are about 0.4 of each atom's shortest bond and so grow with it, are Fe ±3.50 μB. r²SCAN searched the magnetic orders from 11 collinear starts, and its best with opposed spins was then relaxed in r²SCAN0, as were parallel spins. In r²SCAN0 it lies 14.6 meV per Fe below them. In r²SCAN itself, the best order with opposed spins lies 21 meV per Fe below parallel spins. The parallel state has little or no gap there.", "r²SCAN had relaxed the crystal to 15.75 Å³ per atom.", "Band gap (r²SCAN0): 2.91 eV, direct, at Γ. On this structure r²SCAN's gap is 0.41 eV, and direct."]}, "run_times": {"this_calculation": ["The learned potential PET-OMat, first guess at the structure, which DFT may not use (28 atoms): 13 s on 4 vCPUs (AMD EPYC).", "r²SCAN single point, 3 runs (28 atoms): from 11 s (54 k-points, light settings) to 35 s (24 k-points, spin-polarised) on 4 vCPUs (AMD EPYC), summing to 72 s.", "r²SCAN single point, 7 runs (spin-polarised): from 14 s (28 atoms, 54 k-points, light settings) to 1.9 min (28 atoms, 192 k-points) on 16 vCPUs, summing to 4.5 min.", "r²SCAN relaxation, 2 runs (28 atoms, 90 k-points, spin-polarised, 9 steps): 2.6 to 25 min each on 16 vCPUs (AMD EPYC).", "r²SCAN relaxation (28 atoms, 192 k-points, spin-polarised, 8 steps): 15 min on 32 vCPUs (AMD EPYC).", "r²SCAN single point, 13 runs (spin-polarised): from 24 s (28 atoms, 54 k-points, light settings) to 31 min (28 atoms, 192 k-points) on 16 vCPUs, summing to 73 min.", "r²SCAN single point, 2 runs (28 atoms, spin-polarised): 40 s (48 k-points, light settings) and 5.2 min (36 k-points) on 4 vCPUs (AMD EPYC).", "r²SCAN relaxation, with its SCF unconverged (28 atoms, 192 k-points, spin-polarised): 4.0 min on 16 vCPUs (AMD EPYC).", "r²SCAN relaxation, 3 runs (spin-polarised): from 92 s (28 atoms, 90 k-points, 8 steps) to 3.7 min (56 atoms, 54 k-points, 13 steps) on 16 vCPUs, summing to 7.2 min.", "r²SCAN0 single point, 2 runs (28 atoms, 36 k-points, spin-polarised): 53 to 95 s each on 32 vCPUs.", "r²SCAN0 single point (28 atoms, 16 k-points, spin-polarised): 94 s on 16 vCPUs (Intel Xeon).", "PBEsol+U single point, 4 runs (28 atoms, 8 k-points, spin-polarised): 11 to 24 s each on 4 vCPUs (AMD EPYC), summing to 69 s.", "PBEsol+U search for the lowest filling of the orbitals, 2 runs (28 atoms, 8 k-points, spin-polarised, light settings): 47 to 83 s each on 4 vCPUs (AMD EPYC).", "r²SCAN0 single point, 2 runs (28 atoms, 36 k-points, spin-polarised): 3.1 min each on 32 vCPUs (AMD EPYC).", "r²SCAN0 relaxation, 2 runs (28 atoms, 36 k-points, spin-polarised, 6 steps): 2.8 to 3.6 min each on 32 vCPUs (AMD EPYC).", "r²SCAN single point with band energies, 2 runs (28 atoms, 90 k-points, spin-polarised): 19 s (bands at 3 k-points) and 2.1 min (bands at 54 k-points) on 16 vCPUs.", "Together these used 49 vCPU-hours."]}}